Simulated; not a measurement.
{"formula": "FeMoO4", "space_group": "P2/c", "property": "Bader charges", "method": {"name": "r²SCAN+U (U = 2.5 eV on Fe and 2.7 eV on Mo), with Bader's analysis of the density", "program": "our DFT code", "known_error": "In our tests on over 100 crystals, our DFT code's and VASP's mean charges of an element differed by 0.01 e in the median, and by about 0.3 e at most, in perchlorates, where our DFT code's match a calculation with all the electrons."}, "notes": ["Sites are numbered by element in the order of the structure's list, and are given only where an element's atoms differ by 0.05 e or more.", "A Bader charge is not an oxidation state: in a salt it's usually smaller, and in an alloy it also counts how the atoms share the space.", "Our own script averages the atoms' charges, and gives any maximum of the density on a bond between two like atoms of a non-metal or metalloid to those atoms.", "The remaining notes are on the crystal's structure and ground state.", "In our tests on oxides, the gap in r²SCAN with a U missed measured ones by 0.5 eV on average, and was about as often too wide as too narrow.", "r²SCAN+U can choose the wrong magnetic order, or give one to a crystal that really has none."], "values": {"mean_charges_e": {"Fe": 1.58, "Mo": 2.88, "O": -1.11}, "charges_of_unlike_sites_e": {"O1": -1.07, "O2": -1.16}, "mean_basin_volumes_Å3": {"Fe": 9.3, "Mo": 8.7, "O": 12.2}}, "structure": {"cell": {"a": 4.75, "b": 5.691, "c": 4.95, "beta": 90.42}, "sites": [["Fe", "2e", 0, 0.1768, 0.25], ["Mo", "2f", 0.5, 0.6863, 0.25], ["O", "4g", 0.2452, 0.1237, 0.8952], ["O", "4g", 0.2872, 0.3909, 0.437]], "relaxed_in": "r²SCAN+U (U = 2.5 eV on Fe and 2.7 eV on Mo)", "starting_structure": "a calculated one from the Materials Cloud three-dimensional crystals database, as copied in the data set Massive Atomic Diversity"}, "ground_state": {"method": "r²SCAN+U", "program": "our DFT code", "energy_above_hull_meV_per_atom": 10, "magnetic_order": "antiferromagnetic"}, "run_times": {"this_property": ["Our DFT code, r²SCAN+U single point with Bader charges (24 atoms, 150 k-points, spin-polarised): 28 s on 16 vCPUs (AMD EPYC)."]}}